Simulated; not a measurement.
{"formula": "MnS", "space_group": "Amm2", "property": "refractive index and optical absorption", "method": {"name": "r²SCAN by independent particles, moved to HSE06's gap, without excitons, local fields, phonons or spin–orbit coupling", "program": "dft", "known_error": "We have no test on magnets, and in our tests on 54 other crystals with direct gaps over 1.2 eV, it missed the refractive index measured below the gap by 3% on average."}, "notes": ["In a magnet one shift for all transitions is crude, and those within an ion's own shell, which colour many such crystals, are missing.", "The onsets share the error of HSE06's gap. In our tests on eight chalcogenides of divalent manganese, HSE06 missed the measured gap by 0.3 eV on average, and was about 1 eV too narrow in the one oxide.", "The remaining notes are on the crystal's structure and ground state.", "The competing phase MnS in space group F-43m has its ions in tetrahedra, and isn't the usual form, which is rock salt.", "r²SCAN can choose the wrong magnetic order, or give one to a crystal that really has none."], "caution": "The crystal's structure or ground state is in some doubt; see the notes after the results.", "structure": {"cell": {"a": 3.599, "b": 11.066, "c": 6.375}, "sites": [["Mn", "2a", 0, 0, 0], ["Mn", "4e", 0.5, 0.2079, 0.1141], ["S", "2b", 0.5, 0, 0.2449], ["S", "4d", 0, 0.191, 0.8377]], "relaxed_in": "r²SCAN", "starting_structure": "a calculated one from the Alexandria database"}, "values": {"refractive_index_at_long_wavelengths": 2.44, "electronic_permittivity": 5.95, "refractive_index_at_589_nm": 2.62, "refractive_index_at_589_nm_by_polarisation": {"along a": 2.69, "along b": 2.63, "along c": 2.55}, "birefringence_at_long_wavelengths": 0.105, "birefringence_at_589_nm": 0.135, "abbe_number": null, "onset_of_direct_absorption_at_1_per_μm_eV": 2.87, "onset_above_band_gap_eV": 0.38, "onset_of_direct_absorption_at_10_per_μm_eV": 3.16, "direct_absorption_at_589_nm_per_μm": 0, "efficiency_of_an_ideal_solar_cell_0.5_μm_thick_by_direct_absorption_percent": 5.4}, "measured": ["Measured on MnS (α): electronic permittivity 6.8 (polycrystal, polished pressed powder, infrared reflectivity dispersion analysis).", "Measured on MnS (Fm-3m): electronic permittivity 6.8 (powder, analysis of reststrahlen reflectance).", "Measured on MnS (cubic): refractive index 2.67 (at 589 nm).", "Measured on MnS (alabandite, Fm-3m): refractive index 2.71 (at 671 nm).", "Measured on MnS (Fm-3m): refractive index 2.73 (at 671 nm).", "Measured on MnS (alabandite, Fm-3m): refractive index 2.7 (at 671 nm).", "Measured on MnS (α, Fm-3m): refractive index 2.807 (single crystal, at 600 nm, from optical transmission).", "Measured on MnS (Fm-3m): refractive index 2.7 (at 589 nm, 6-coordinate polymorph).", "Measured on MnS (Fm-3m): refractive index 2.7 (at 589 nm, 298 K)."], "ground_state": {"method": "r²SCAN", "program": "dft", "energy_above_hull_meV_per_atom": 140, "magnetic_order": "antiferromagnetic"}, "notes_on_the_results": {"notes": ["Every transition is moved up by 1.13 eV, which makes the least direct gap 2.49 eV, as in HSE06. That is also its band gap.", "The transition across r²SCAN's least direct gap is weak: its Kane energy 2|p|²/m is 0.01 eV, as a mean over polarisations (0.04 along a, 0.00 along b and 0.00 along c). The first transition at that point whose mean Kane energy is 1 eV or more lies 0.74 eV higher.", "Direct absorption that is under 1 per μm, but can still matter in a thick piece, begins at the least direct gap of 2.49 eV.", "Some polarisation reaches 1 per μm at 2.84 eV, and at 3.07 eV all of them do, a spread of 0.23 eV. By axis, it is first reached at 2.84 eV along a, 2.95 eV along b and 3.07 eV along c.", "Up to 9 eV, the mean ε₂, smoothed by 0.1 eV, has peaks of 6.6 at 4.3 eV, 6.7 at 4.7 eV and 6.0 at 7.7 eV.", "The mean index rises by 0.1857 from 656 to 486 nm, for an Abbe number of 8.8, which doesn't count, since the crystal absorbs at or near those wavelengths.", "Sunlight (AM1.5G) offers 6.3 mA/cm² above the band gap of 2.49 eV, of which a film 500 nm thick on a mirror, with no reflection at its front, absorbs 2.7. With only the radiative loss of a perfect absorber with that gap, a film's efficiency would be 5.4%.", "The remaining notes are on the crystal's structure and ground state.", "The crystal lies 140 meV per atom above another structure of this formula, a measured one (COD 9008854) in space group F-43m.", "Another structure of this formula, a measured one (COD 9008675) in space group Fm-3m, lies 96 meV per atom below the crystal.", "In rougher runs, whose k-points may differ, another magnetic order lies only 0.7 meV per Mn above the one that is given, and has a gap in r²SCAN that is about 0.3 eV narrower.", "Without a U, the gap in r²SCAN of a compound with moments on an open d shell can be several times too narrow."]}, "run_times": {"this_property": ["HSE06 single point with band energies (12 atoms, 30 k-points, bands at 7 k-points, spin-polarised): 32 s on 16 vCPUs (Intel Xeon).", "r²SCAN single point with independent-particle optics (12 atoms, 150 k-points, 75-point k-mesh for the optics, 142 bands, k·p interpolation between the k-points, spin-polarised): 3.6 min on 4 vCPUs (Intel Xeon).", "r²SCAN single point with independent-particle optics (12 atoms, 150 k-points, 1 k-point for the optics, 48 empty bands, spin-polarised): 2.2 min on 4 vCPUs (Intel Xeon).", "Together these used 32 vCPU-minutes."]}}